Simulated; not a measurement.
{"formula": "Ca2NiPd3Ge4", "space_group": "P-4m2", "property": "optical response and colour of a metal", "method": {"name": "r²SCAN", "program": "dft", "known_error": "In our tests on 21 metals, its reflectance near 633 nm missed the measured one by 4 percentage points in the median, but by 19 to 28 in copper, TiN and AuAl₂, and in an earlier test by 38 in VN."}, "notes": ["The spectrum is that of independent particles, without local fields or spin–orbit coupling. The free electrons' damping isn't calculated, but taken as 0.1 eV. The transitions between bands are smeared by 0.1 eV, and their lifetimes, which would smooth peaks and dips, are left out.", "A reflectance is a flat surface's at normal incidence, and the colour is that of its mirror reflection in daylight. They and ε are means over polarisations. The film is free-standing and has that mean ε, and the sunlight is AM1.5G. The sphere is far smaller than the wavelength, and a value for a range is a mean over photon energy.", "The lowest plasmon is taken as the first energy at which ε₁ rises through zero with an ε₂ under 2, or under 5 if that zero is sharp. The strongest peak of energy loss can lie far higher. Over 8 eV ε₁ often grazes zero, so the plasmon can be many eV wide, and another zero could have counted. Its energy hasn't been tested against measurement."], "structure": {"cell": {"a": 4.213, "c": 10.282}, "sites": [["Ca", "2g", 0, 0.5, 0.2468], ["Ni", "1a", 0, 0, 0], ["Pd", "1b", 0.5, 0.5, 0], ["Pd", "2g", 0, 0.5, 0.6371], ["Ge", "1c", 0.5, 0.5, 0.5], ["Ge", "1d", 0, 0, 0.5], ["Ge", "2g", 0, 0.5, 0.8797]], "relaxed_in": "r²SCAN", "starting_structure": "a calculated one from the Alexandria database"}, "values": {"unscreened_plasma_energy_of_free_electrons_eV": 5.2, "least_unscreened_plasma_energy_over_polarisations_eV": 3.26, "polarisation_of_plasmon_and_onset": "across c", "lowest_plasmon_eV": 13.45, "interband_onset_eV": null, "reflectance_percent": {"450 nm": 50, "550 nm": 60, "633 nm": 68, "650 nm": 69}, "permittivity_at_633_nm": {"ε1": -10, "ε2": 10}, "interband_ε2": {"0.5 eV": 45, "0.75 eV": 60, "1 eV": 37, "1.25 eV": 26, "1.5 eV": 17, "2 eV": 9.6, "3 eV": 5.3, "5 eV": 6.5}, "plasmonic_quality_−ε1/ε2_at_633_nm": 0.97, "colour_CIELAB": {"L*": 82, "a*": 1, "b*": 11, "C*": 11}, "sunlight_absorbed_by_an_opaque_piece_percent": 32, "daylight_through_a_10_nm_film_percent": 41, "width_of_hyperbolic_range_eV": 0.0, "absorption_of_a_small_sphere_in_water_um2_per_um3": {"400 to 700 nm": 33, "700 to 1350 nm": 4.0}, "mean_interband_ε2_from_800_to_2500_nm": 38}, "ground_state": {"method": "r²SCAN", "program": "dft", "energy_above_hull_meV_per_atom": 54, "magnetic_order": "none"}, "notes_on_the_results": {"notes": ["The free electrons' plasma energy is 5.20 eV (5.9 across c and 3.3 along c). The plasmon is given for light polarised across c, where the crystal conducts best. That polarisation's ε₁ first rises through zero at 3.51 eV, but with an ε₂ of 5.5 that is too damped to count as a plasmon. The lowest zero that is sharp, or has little loss, is the plasmon at 13.45 eV.", "Up to 8 eV, the mean ε₂ of the transitions between bands has a local peak of 7.0 at 5.6 eV. For light polarised across c, the ε₂ of the transitions between bands is already over 1 at 0.3 eV, the lowest energy that is looked at, so no onset is given. A clear window, in which it stays under 1 just above the plasmon, is looked for only where the plasmon lies under 5 eV.", "At 633 nm, depending on the polarisation, it reflects 69% across c and 66% along c, a contrast of 3 points.", "Between 0.5 and 5 eV, a small sphere of it in water absorbs with its most prominent peak at 3.00 eV, where its cross-section for each volume is 54 μm² per μm³ and ε is −2.0 + 5.1i for the polarisation that absorbs most. The sphere's plasmon needs ε₁ near −3.5 and a small ε₂.", "From 5.15 eV to 5.87 eV, ε₁ is negative for one polarisation and positive for another, and that is the widest of several such stretches. But to count as hyperbolic it has to be larger in size than ε₂ in both, and no such range is 0.05 eV wide. Within that stretch it comes nearest at 5.58 eV, where ε is 0.84 + 6.7i across c and −0.92 + 7.5i along c."]}, "run_times": {"this_property": ["r²SCAN single point with independent-particle optics (10 atoms, 300 k-points, 75-point k-mesh for the optics, 162 bands, k·p interpolation between the k-points): 1.9 min on 4 vCPUs (AMD EPYC)."]}}